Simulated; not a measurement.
{"formula": "Co3Sn2S2", "space_group": "R-3m", "property": "sound speeds, the Debye temperature, and rough estimates of the thermal conductivity", "method": {"name": "Christoffel's equation for sound, starting from the crystal as relaxed in PBE+D3", "program": "dft", "run_in": "PBE+D3", "by_quantity": ["Debye temperature, longitudinal speed of sound, transverse speed of sound: PBE+D3, from the elastic constants"], "in_general": "The elastic constants, from strained cells in the ground state's own method, give the speeds and the Debye temperature. Cahill's model gives the conductivity of a glass, and Slack's formula a rough one for the crystal, with no scattering calculated and the anharmonicity guessed from Poisson's ratio. In our test on 51 measured crystals, with r²SCAN's elastic constants, Slack's was typically off by a factor of 2.6, either way. The ground state's own program gives the stresses. Our own scripts fit the elastic constants to them, and apply the published formulas.", "caveats": ["The ground state's runs didn't search the filling of the open d or f shell, so a state of lower energy, perhaps with a gap, may have been missed."]}, "structure": {"cell": {"a": 5.315, "c": 12.995}, "sites": [["Co", "9d", 0.5, 0, 0.5], ["Sn", "3a", 0, 0, 0], ["Sn", "3b", 0, 0, 0.5], ["S", "6c", 0, 0, 0.2824]], "relaxed_in": "PBE+D3", "starting_structure": "a measured one from the Crystallography Open Database"}, "values": {"longitudinal_sound_speed_of_a_polycrystal_in_km/s": 5.24, "shear_sound_speed_of_a_polycrystal_in_km/s": 2.98, "Debye_mean_of_the_sound_speeds_in_km/s": 3.31, "highest_sound_speed_in_any_direction_in_km/s": 5.63, "lowest_sound_speed_in_any_direction_in_km/s": 2.69, "acoustic_impedance_of_a_polycrystal_in_MRayl": 39.3, "Debye_temperature_from_the_elastic_constants_in_K": 398, "least_lattice_thermal_conductivity_at_300_K_by_Cahill's_model_in_W/(m_K)": 0.91, "lattice_thermal_conductivity_at_300_K_by_Slack's_formula_in_W/(m_K)": null}, "notes_on_the_results": {"notes": ["Sound, from the elastic constants by the DFT code's PBE+D3: in a polycrystal 5.24 km/s lengthwise and 2.98 in shear, from a bulk modulus of 117 GPa, a shear modulus of 66.7 GPa and a density of 7.50 g/cm³. Its acoustic impedance is 39.3 MRayl.", "The three waves' speeds in km/s are 5.12, 3.16 and 2.69 along a; 5.63, 3.06 and 3.06 along c. Over all directions they range from 2.69 to 5.63.", "Debye temperature: 398 K, from a mean speed of 3.31 km/s, which is over the single crystal's directions and weights the slowest waves most.", "Cahill's model gives 0.91 W/(m K) at 300 K for the conductivity that its lattice would have as a glass, which is roughly the least that it could have.", "In PBE+D3 it is a metal, whose electrons carry and scatter heat, so Slack's estimate is left out."]}, "run_times": {"this_calculation": ["PBE+D3 relaxation in a fixed cell for the elastic constants, 5 runs (7 atoms, 13×13×13 k-mesh, spin-polarised): from 20 s (3 steps) to 6.4 min (4 steps) on 16 vCPUs, summing to 17 min."]}}